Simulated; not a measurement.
{"series": "Core levels after a step on bare Pt(111): M(CO)₆ dissociates at its bond to CO", "what_changes": "the central atom M", "about": "These values are gathered from the members' own records, and the series may have further members that aren't given here. A pair of members is compared in the methods that have both. The methods disagree on it if two put it in opposite orders, each by more than any stated margin, and it's otherwise too close to tell if one is within that margin. Signs are counted likewise. A percentage is null where the mean size is within the margin. Agreement between methods doesn't show that they're right.", "quantities": [{"quantity": "C 1s binding energy from the Fermi level, in eV", "methods_and_checks": ["Plane-wave PAW DFT in VASP 6.6.1, as the difference of total energies with and without a core hole, corrected on a surface for the hole's periodic images. Each functional takes the same structure, which r²SCAN+rVV10 in our DFT code relaxed, mostly from a learned potential's proposal. Each element's binding energies are tied to one measured line, so the functionals' agreement on their size shows little, and it's their changes between members that test them. The runs have a frozen core, and on our test molecules r²SCAN's 2p shifts of Al, Si, P and S were on average 6 to 7% larger than all-electron PySCF's, by up to 0.6 eV, and some metals' were off by as large a share or more. A small shift whose initial- and final-state parts nearly cancel can be off by a larger one. A member with unlike atoms of an element gives the sort that its note names. Unless the quantity names an element, that atom can be of another element from one member to the next, as the one that binds comes first. Outside metals each face has its own zero, its vacuum level, so a change of binding energy between faces includes that of their potentials, and spectra wouldn't show it as it stands. Members can differ in their site and coverage, and their own records have the known errors."], "members": [{"member": "Mo", "note": "1s of C in CO, bonded to O, and to 3 Pt of the surface; its own record has a doubt; its sort is unchecked against measurements", "r²SCAN": 285.72, "RPBE": 285.67, "PBEsol": 285.85}, {"member": "W", "note": "1s of C in CO, bonded to O, and to 3 Pt of the surface; its own record has a doubt; its sort is unchecked against measurements", "r²SCAN": 285.71, "RPBE": 285.66, "PBEsol": 285.84}], "agreement": {"margin": 0.1, "all methods": {"on_each_member's_sign": {"agree": 2, "disagree": 0}, "on_each_pair's_order": {"agree": 0, "disagree": 0, "too_close_to_tell": 1}}, "RPBE against r²SCAN": {"on_each_member's_sign": {"agree": 2, "disagree": 0}, "on_each_pair's_order": {"agree": 0, "disagree": 0, "too_close_to_tell": 1}, "mean_difference": -0.05, "mean_absolute_difference_as_percent_of_the_mean_size": 0.0, "mean_absolute_difference_in_changes_between_members_as_percent_of_their_mean_size": null}, "PBEsol against r²SCAN": {"on_each_member's_sign": {"agree": 2, "disagree": 0}, "on_each_pair's_order": {"agree": 0, "disagree": 0, "too_close_to_tell": 1}, "mean_difference": 0.13, "mean_absolute_difference_as_percent_of_the_mean_size": 0.0, "mean_absolute_difference_in_changes_between_members_as_percent_of_their_mean_size": null}}}, {"quantity": "O 1s binding energy from the Fermi level, in eV", "methods_and_checks": ["Plane-wave PAW DFT in VASP 6.6.1, as the difference of total energies with and without a core hole, corrected on a surface for the hole's periodic images. Each functional takes the same structure, which r²SCAN+rVV10 in our DFT code relaxed, mostly from a learned potential's proposal. Each element's binding energies are tied to one measured line, so the functionals' agreement on their size shows little, and it's their changes between members that test them. The runs have a frozen core, and on our test molecules r²SCAN's 2p shifts of Al, Si, P and S were on average 6 to 7% larger than all-electron PySCF's, by up to 0.6 eV, and some metals' were off by as large a share or more. A small shift whose initial- and final-state parts nearly cancel can be off by a larger one. A member with unlike atoms of an element gives the sort that its note names. Unless the quantity names an element, that atom can be of another element from one member to the next, as the one that binds comes first. Outside metals each face has its own zero, its vacuum level, so a change of binding energy between faces includes that of their potentials, and spectra wouldn't show it as it stands. Members can differ in their site and coverage, and their own records have the known errors."], "members": [{"member": "Mo", "note": "1s of O in CO, bonded to C; its own record has a doubt; its sort is unchecked against measurements", "r²SCAN": 530.31, "RPBE": 530.36, "PBEsol": 530.44}, {"member": "W", "note": "1s of O in CO, bonded to C; its own record has a doubt; its sort is unchecked against measurements", "r²SCAN": 530.29, "RPBE": 530.34, "PBEsol": 530.43}], "agreement": {"margin": 0.1, "all methods": {"on_each_member's_sign": {"agree": 2, "disagree": 0}, "on_each_pair's_order": {"agree": 0, "disagree": 0, "too_close_to_tell": 1}}, "RPBE against r²SCAN": {"on_each_member's_sign": {"agree": 2, "disagree": 0}, "on_each_pair's_order": {"agree": 0, "disagree": 0, "too_close_to_tell": 1}, "mean_difference": 0.05, "mean_absolute_difference_as_percent_of_the_mean_size": 0.0, "mean_absolute_difference_in_changes_between_members_as_percent_of_their_mean_size": null}, "PBEsol against r²SCAN": {"on_each_member's_sign": {"agree": 2, "disagree": 0}, "on_each_pair's_order": {"agree": 0, "disagree": 0, "too_close_to_tell": 1}, "mean_difference": 0.135, "mean_absolute_difference_as_percent_of_the_mean_size": 0.0, "mean_absolute_difference_in_changes_between_members_as_percent_of_their_mean_size": null}}}, {"quantity": "shift from the substrate's own line, of a surface atom that the species has changed, in eV", "methods_and_checks": ["Plane-wave PAW DFT in VASP 6.6.1, as the difference of total energies with and without a core hole, corrected on a surface for the hole's periodic images. Each functional takes the same structure, which r²SCAN+rVV10 in our DFT code relaxed, mostly from a learned potential's proposal. Each element's binding energies are tied to one measured line, so the functionals' agreement on their size shows little, and it's their changes between members that test them. The runs have a frozen core, and on our test molecules r²SCAN's 2p shifts of Al, Si, P and S were on average 6 to 7% larger than all-electron PySCF's, by up to 0.6 eV, and some metals' were off by as large a share or more. A small shift whose initial- and final-state parts nearly cancel can be off by a larger one. A member with unlike atoms of an element gives the sort that its note names. Unless the quantity names an element, that atom can be of another element from one member to the next, as the one that binds comes first. Outside metals each face has its own zero, its vacuum level, so a change of binding energy between faces includes that of their potentials, and spectra wouldn't show it as it stands. Members can differ in their site and coverage, and their own records have the known errors."], "members": [{"member": "Mo", "note": "4f7/2 of surface Pt bonded to 9 Pt, and to C of the species; its own record has a doubt; its sort is unchecked against measurements", "r²SCAN": 0.12, "RPBE": 0.08, "PBEsol": 0.07}, {"member": "W", "note": "4f7/2 of surface Pt bonded to 9 Pt, and to C of the species; its own record has a doubt; its sort is unchecked against measurements", "r²SCAN": 0.11, "RPBE": 0.06, "PBEsol": 0.05}], "agreement": {"margin": 0.1, "all methods": {"on_each_member's_sign": {"agree": 0, "disagree": 0, "too_close_to_tell": 2}, "on_each_pair's_order": {"agree": 0, "disagree": 0, "too_close_to_tell": 1}}, "RPBE against r²SCAN": {"on_each_member's_sign": {"agree": 0, "disagree": 0, "too_close_to_tell": 2}, "on_each_pair's_order": {"agree": 0, "disagree": 0, "too_close_to_tell": 1}, "mean_difference": -0.045, "mean_absolute_difference_as_percent_of_the_mean_size": 39.1, "mean_absolute_difference_in_changes_between_members_as_percent_of_their_mean_size": null}, "PBEsol against r²SCAN": {"on_each_member's_sign": {"agree": 0, "disagree": 0, "too_close_to_tell": 2}, "on_each_pair's_order": {"agree": 0, "disagree": 0, "too_close_to_tell": 1}, "mean_difference": -0.055, "mean_absolute_difference_as_percent_of_the_mean_size": 47.8, "mean_absolute_difference_in_changes_between_members_as_percent_of_their_mean_size": null}}}]}